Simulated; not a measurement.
{"formula": "ZnSe", "space_group": "F-43m", "property": "the elastic constants, and the bulk, shear and Young's moduli", "method": {"name": "small strains, starting from the crystal as relaxed in revPBE+D3", "program": "our DFT code", "run_in": "revPBE+D3", "as_run": ["Our DFT code strained the relaxed crystal, in revPBE+D3."], "in_general": "The cell is strained slightly along each independent direction, its atoms are relaxed, and the elastic constants are read from the stresses, in the ground state's own method and magnetic order. The moduli are Hill's means for a dense polycrystal at 0 K. They say how a perfect crystal gives at first, and nothing of when it yields or breaks. Our DFT code, VASP or ABINIT gives the forces and stresses, and our own scripts fit the constants to them. Outside our DFT code they also relax the atoms, and they correct VASP's stress for its cutoff."}, "notes": ["Our DFT code strained the relaxed crystal, in revPBE+D3."], "values": {"bulk_modulus_in_GPa": 65, "shear_modulus_in_GPa": 27, "Young's_modulus_in_GPa": 70}, "structure": {"cell": {"a": 5.628}, "sites": [["Zn", "4a", 0, 0, 0], ["Se", "4c", 0.25, 0.25, 0.25]], "relaxed_in": "revPBE+D3", "starting_structure": "a measured one from the Crystallography Open Database"}, "notes_on_the_results": {"notes": ["Elastic constants in GPa (atoms relaxed under strains of about 1%): C₁₁ = 86.1, C₁₂ = 54.6, C₄₄ = 38.0.", "A polycrystal, by Hill's mean: bulk modulus 65.1 GPa, shear modulus 26.7 GPa, Young's modulus 70.4 GPa, Poisson's ratio 0.32."]}, "run_times": {"this_calculation": ["Our DFT code, revPBE+D3 relaxation in a fixed cell for the elastic constants, 2 runs (2 atoms, 432 k-points, 3 steps): 4 to 14 s each on 4 vCPUs (Intel Xeon)."]}}